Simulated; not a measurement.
{"material": "ZrO2 with Ge on 6.25% of the cation sites, as a (001) film at -3% biaxial strain", "series": ["Fluorite oxides with 2 Ge on cation sites, in a cell of 32 formula units, as a (001) film at -3% strain: the host changes", "ZrO2 with 2 X on cation sites, in a cell of 32 formula units, as a (001) film at -3% strain: the element X changes", "ZrO2 with 2 Ge on cation sites, in a cell of 32 formula units, as a (001) film: the strain changes"], "method": "Plane-wave PAW DFT in our DFT code, with static nuclei, in a neutral periodic cell of 32 formula units, Zr30Ge2O64. Structures were searched with the learned potential PET-MAD, which also proposed the steps, and relaxed on r²SCAN+rVV10's forces at the k-point (¼, ¼, ¼). Values in r²SCAN, PBEsol and LDA are each relaxed again in that functional, on its own lattice, and HSE06's are single points on the r²SCAN+rVV10 structures. Energies, gaps and charges are taken on four k-points that include Γ, after a search for lower electronic states, which also tries spin in the main method, and in the others if the gap is narrow. A gap is between the last filled and the first empty level there, a defect's included. The smooth cutoff is centred at 570 eV, or 510 eV in HSE06. The film is a bulk cell with no surfaces, whose plane is held at this strain from the same composition's stress-free polar phase (positive is tensile). It can stretch and shear out of that plane. The polar phase's long axis is a, its polar and spacer layers alternate along b, and its polar axis is c. Space groups are those of the pure oxides. Each phase was tested for a plateau by relaxing its atoms further, towards 0.001 eV/Å, and then its cell if they moved, and any fall of over 0.5 meV per formula unit was kept. The cations are in one fixed quasi-random arrangement. Coordinations are Hoppe's effective ones, with their weighted bond lengths. The search for the tetragonal phase leans against forms in which Hf and Zr lose their eighth bond, and of two searches for a sevenfold phase, one that keeps it whole is preferred to one that half collapses. Each rival phase is clamped to the same plane, in the lowest of the orientations that fit it best. The polar phase has the film's named orientation, and is listed again in its own lowest one, which is the fair match for its rivals. Lattices are in the first one's axes. The orientations that are tried follow the pure phase's shape and symmetry, so with dopants or vacancies an untried one can lie lower. The other methods keep the main one's orientations, which needn't be their lowest, as the functionals differ in how far they favour a denser one. A phase that wasn't found may last in an orientation that fits less well. Two cells' levels are lined up by the mean electrostatic potential at their O atoms. There is no vibrational, surface or interface energy.", "known_errors": ["The checks against measurements give mean differences, for r²SCAN+rVV10 unless another method is named. Our marks were set beforehand. A value's is in brackets, and changes between compositions or stresses have to be within 50% of their size, with 80% going the right way.", "The polar phase's lattice constants, against measured ones of HfO2 with Ce, Y or Zr and of ZrO2: 0.6% off on 16 values (mark 1%). This met our marks.", "The HSE06 gap, against a film of Hf0.5Zr0.5O2: 6% too high on 1 value (mark 10%). This met our marks.", "The tetragonal phase's energy over the monoclinic's at 0 K, against the heats of that change in hot HfO2 and ZrO2: 28% too high on 2 values (mark 30%); the change is 98% off. This missed our marks.", "Whether the dopants with which one lab found a high remanent polarisation (Y, La, Sr, Ba, Nd, Sm and Er) favour polar over monoclinic HfO2, at 6.25%, more than those with a low one (Al, Ga, In, Mg, Co and Ni): 42 of 42 pairs go the right way. This met our marks. The order within either group wasn't tested.", "Which way HfO2's phases move with more Y, Sr, Ba, Mg or Ce, against experiment: 5 of 6 go the right way. This met our marks. The wrong one is Mg's.", "Other dopants weren't checked, nor the effects of vacancies or strain.", "VASP's r²SCAN+rVV10 differs by 6% on 23 energies (of 36 meV per formula unit on average).", "In undoped crystals, on 33 energies (of 47 meV per formula unit on average), the differences from the RPA are 6% for r²SCAN+rVV10, 33% for r²SCAN, 13% for PBEsol, 35% for LDA and 50% for HSE06.", "A doped cell's stress-free phases are searched twice, the second time harder. So a lower form may remain.", "Another quasi-random arrangement of the dopants changed 84 energies between phases by 24% on average, and 28 meV per formula unit at most."], "energy_over_the_polar_phase_meV_per_formula_unit": {"monoclinic (P2₁/c)": {"r²SCAN+rVV10": -39.0, "r²SCAN": -52.0, "PBEsol": -53.5, "LDA": -41.9, "HSE06": -62.2, "methods_agree_on_the_sign": "yes"}, "antipolar orthorhombic (Pbca)": {"r²SCAN+rVV10": -46.6, "r²SCAN": -33.5, "PBEsol": -46.1, "LDA": -57.5, "HSE06": -30.4, "methods_agree_on_the_sign": "yes"}, "tetragonal (P4₂/nmc)": {"r²SCAN+rVV10": -48.8, "r²SCAN": -45.1, "PBEsol": -44.0, "LDA": -60.3, "HSE06": -47.1, "methods_agree_on_the_sign": "yes"}, "best-oriented polar": {"r²SCAN+rVV10": -52.0, "r²SCAN": -48.3, "PBEsol": -50.9, "LDA": -55.5, "HSE06": -51.4, "methods_agree_on_the_sign": "yes"}}, "lowest_of_these": {"r²SCAN+rVV10": "best-oriented polar", "r²SCAN": "monoclinic", "PBEsol": "monoclinic", "LDA": "tetragonal", "HSE06": "monoclinic"}, "changes": {"from": "ZrO2 with Ge on 6.25% of the cation sites, as a (001) film at 0% biaxial strain", "the monoclinic (P2₁/c) phase's energy over that of the polar phase in the film's named orientation, in meV per formula unit": {"r²SCAN+rVV10": -28.5, "r²SCAN": -32.8, "PBEsol": -22.9, "LDA": -18.7, "HSE06": -33.1, "methods_agree_on_the_sign": "yes"}, "the antipolar orthorhombic (Pbca) phase's energy over that of the polar phase in the film's named orientation, in meV per formula unit": {"r²SCAN+rVV10": -67.4, "r²SCAN": -65.1, "PBEsol": -64.8, "LDA": -68.4, "HSE06": -66.9, "methods_agree_on_the_sign": "yes"}, "the tetragonal (P4₂/nmc) phase's energy over that of the polar phase in the film's named orientation, in meV per formula unit": {"r²SCAN+rVV10": -37.3, "PBEsol": -37.9, "LDA": -43.9, "HSE06": -38.8, "methods_agree_on_the_sign": "yes", "note": "The other case's record lists a doubt on this."}, "the best-oriented polar phase's energy over that of the polar phase in the film's named orientation, in meV per formula unit": {"r²SCAN+rVV10": -52.0, "r²SCAN": -48.3, "PBEsol": -50.9, "LDA": -55.5, "HSE06": -51.4, "methods_agree_on_the_sign": "yes"}, "the polar phase's gap, in eV": {"r²SCAN+rVV10": -0.1, "r²SCAN": -0.12, "PBEsol": -0.11, "LDA": -0.1, "HSE06": -0.1, "methods_agree_on_the_sign": "yes"}, "the polar phase's last filled and first empty levels, in eV": {"HSE06": [0.08, -0.01]}}, "phases": {"polar orthorhombic (Pca2₁)": {"search": "PET-MAD relaxed 17 starts, of which 17 kept this phase, and r²SCAN+rVV10 refined 1.", "r²SCAN+rVV10": {"a_b_c_A": [5.137, 4.891, 5.169], "angles_deg": [90.8, 90.0, 90.0], "volume_per_cation_site_A3": 32.46, "by_element": {"Ge": {"coordination": 5.7, "bond_A": 1.916, "bader_charge_e": 2.53}, "Zr": {"coordination": 6.7, "bond_A": 2.119, "bader_charge_e": 2.68}, "O": {"coordination": 3.3, "bond_A": 2.1, "bader_charge_e": -1.34}}, "mean_anion_shifts_from_fluorite_A": {"tetragonal_along_a": 0.36, "polar_along_c": 0.273, "antipolar_along_c": 0.295}, "mean_stress_in_the_plane_GPa": -13.7, "rms_shift_from_the_pure_phase_A": 0.12}, "r²SCAN": {"a_b_c_A": [5.159, 4.901, 5.179], "angles_deg": [90.8, 90.0, 90.0]}, "PBEsol": {"a_b_c_A": [5.121, 4.882, 5.162], "angles_deg": [90.8, 90.0, 90.0]}, "LDA": {"a_b_c_A": [5.071, 4.848, 5.127], "angles_deg": [90.9, 90.0, 90.0]}, "gap_eV": {"r²SCAN+rVV10": 4.2, "r²SCAN": 4.21, "PBEsol": 3.56, "LDA": 3.58, "HSE06": 5.34}}, "monoclinic (P2₁/c)": {"search": "PET-MAD relaxed 20 starts, of which 20 kept this phase, and r²SCAN+rVV10 refined 4.", "r²SCAN+rVV10": {"a_b_c_A": [5.137, 4.891, 5.421], "angles_deg": [97.2, 90.0, 90.0], "volume_per_cation_site_A3": 33.78, "by_element": {"Ge": {"coordination": 5.7, "bond_A": 1.911, "bader_charge_e": 2.54}, "Zr": {"coordination": 6.5, "bond_A": 2.113, "bader_charge_e": 2.67}, "O": {"coordination": 3.2, "bond_A": 2.096, "bader_charge_e": -1.33}}, "mean_stress_in_the_plane_GPa": -10.5}, "r²SCAN": {"a_b_c_A": [5.159, 4.901, 5.441], "angles_deg": [97.2, 90.0, 90.0]}, "PBEsol": {"a_b_c_A": [5.121, 4.882, 5.417], "angles_deg": [97.5, 90.0, 90.0]}, "LDA": {"a_b_c_A": [5.071, 4.848, 5.369], "angles_deg": [97.5, 90.0, 90.0]}, "gap_eV": {"r²SCAN+rVV10": 3.91, "r²SCAN": 3.97, "PBEsol": 3.33, "LDA": 3.31, "HSE06": 5.01}, "last_filled_and_first_empty_levels'_shifts_from_the_polar_phase_eV": {"HSE06": [0.04, -0.3]}}, "antipolar orthorhombic (Pbca)": {"search": "PET-MAD relaxed 17 starts, of which 17 kept this phase, and r²SCAN+rVV10 refined 1.", "r²SCAN+rVV10": {"a_b_c_A": [5.137, 4.891, 5.261], "angles_deg": [90.0, 89.4, 90.0], "volume_per_cation_site_A3": 33.04, "by_element": {"Ge": {"coordination": 5.7, "bond_A": 1.945, "bader_charge_e": 2.5}, "Zr": {"coordination": 6.7, "bond_A": 2.142, "bader_charge_e": 2.69}, "O": {"coordination": 3.3, "bond_A": 2.122, "bader_charge_e": -1.34}}, "mean_stress_in_the_plane_GPa": -2.1}, "r²SCAN": {"a_b_c_A": [5.159, 4.901, 5.269], "angles_deg": [90.0, 89.3, 90.0]}, "PBEsol": {"a_b_c_A": [5.121, 4.882, 5.254], "angles_deg": [90.0, 89.4, 90.0]}, "LDA": {"a_b_c_A": [5.071, 4.848, 5.219], "angles_deg": [90.0, 89.4, 90.0]}, "gap_eV": {"r²SCAN+rVV10": 3.79, "r²SCAN": 3.78, "PBEsol": 3.21, "LDA": 3.24, "HSE06": 4.91}, "last_filled_and_first_empty_levels'_shifts_from_the_polar_phase_eV": {"HSE06": [0.09, -0.33]}}, "tetragonal (P4₂/nmc)": {"search": "PET-MAD relaxed 19 starts, of which 19 kept this phase, and r²SCAN+rVV10 refined 4.", "r²SCAN+rVV10": {"a_b_c_A": [5.137, 4.891, 5.269], "angles_deg": [88.6, 89.4, 90.0], "volume_per_cation_site_A3": 33.08, "by_element": {"Ge": {"coordination": 4.0, "bond_A": 1.782, "bader_charge_e": 2.51}, "Zr": {"coordination": 6.4, "bond_A": 2.127, "bader_charge_e": 2.69}, "O": {"coordination": 3.0, "bond_A": 2.091, "bader_charge_e": -1.34}}, "mean_stress_in_the_plane_GPa": -6.6, "rms_shift_from_the_pure_phase_A": 0.19, "share_of_Hf_and_Zr_with_eight_bonds_of_those_that_vacancies_allow": 0.8}, "r²SCAN": {"a_b_c_A": [5.159, 4.901, 5.308], "angles_deg": [87.1, 89.4, 90.0]}, "PBEsol": {"a_b_c_A": [5.121, 4.882, 5.25], "angles_deg": [88.6, 89.4, 90.0]}, "LDA": {"a_b_c_A": [5.071, 4.848, 5.179], "angles_deg": [89.2, 89.5, 90.0]}, "gap_eV": {"r²SCAN+rVV10": 4.7, "r²SCAN": 4.67, "PBEsol": 4.15, "LDA": 4.1, "HSE06": 5.83}, "last_filled_and_first_empty_levels'_shifts_from_the_polar_phase_eV": {"HSE06": [-0.13, 0.36]}}, "best-oriented polar": {"search": "PET-MAD relaxed 18 starts, of which 18 kept this phase, and r²SCAN+rVV10 refined 1.", "r²SCAN+rVV10": {"a_b_c_A": [5.137, 4.891, 5.341], "volume_per_cation_site_A3": 33.55, "by_element": {"Ge": {"coordination": 5.7, "bond_A": 1.918, "bader_charge_e": 2.52}, "Zr": {"coordination": 6.5, "bond_A": 2.13, "bader_charge_e": 2.69}, "O": {"coordination": 3.2, "bond_A": 2.11, "bader_charge_e": -1.34}}, "mean_stress_in_the_plane_GPa": -3.1}, "r²SCAN": {"a_b_c_A": [5.159, 4.901, 5.365], "angles_deg": [90.0, 89.9, 90.0]}, "PBEsol": {"a_b_c_A": [5.121, 4.882, 5.326]}, "LDA": {"a_b_c_A": [5.071, 4.848, 5.277]}, "gap_eV": {"r²SCAN+rVV10": 4.3, "r²SCAN": 4.32, "PBEsol": 3.69, "LDA": 3.7, "HSE06": 5.43}, "last_filled_and_first_empty_levels'_shifts_from_the_polar_phase_eV": {"HSE06": [-0.11, -0.02]}}, "non-polar orthorhombic (Pbcn)": {"not_found": "It wasn't found without stress, so it wasn't tried as a film."}}, "r²SCAN+rVV10_structure_of_the_polar_phase": {"cell_A": [[10.274, 0.0, 0.0], [0.0, 9.782, 0.0], [0.001, -0.151, 10.337]], "fractional_positions": {"Ge": "0.0336 0.9990 0.0140; 0.2178 0.4963 0.2689", "Zr": "0.0164 0.0102 0.4988; 0.9859 0.2346 0.2451; 0.9811 0.2378 0.7528; 0.0207 0.5117 0.0023; 0.0096 0.5050 0.5035; 0.9899 0.7395 0.2536; 0.9842 0.7468 0.7522; 0.2383 0.0099 0.2494; 0.2311 0.0069 0.7560; 0.2620 0.2480 0.0044; 0.2654 0.2377 0.5031; 0.2310 0.5127 0.7457; 0.2701 0.7369 0.0030; 0.2628 0.7358 0.4938; 0.5110 0.0129 0.9991; 0.5146 0.0080 0.4975; 0.4856 0.2499 0.2521; 0.4812 0.2441 0.7498; 0.5209 0.5136 0.9933; 0.5157 0.5093 0.4953; 0.4869 0.7374 0.2450; 0.4814 0.7403 0.7447; 0.7339 0.0100 0.2428; 0.7296 0.0122 0.7466; 0.7656 0.2398 0.9951; 0.7655 0.2383 0.4960; 0.7387 0.5087 0.2468; 0.7354 0.5131 0.7485; 0.7699 0.7515 0.0014; 0.7642 0.7420 0.4992", "O": "0.1339 0.1400 0.1255; 0.1197 0.1458 0.3763; 0.1315 0.1469 0.6306; 0.0988 0.1328 0.8875; 0.0705 0.4108 0.1908; 0.1859 0.4095 0.4296; 0.0632 0.4116 0.6801; 0.1829 0.4093 0.9231; 0.1524 0.6306 0.1374; 0.1162 0.6335 0.3750; 0.1279 0.6495 0.6248; 0.1187 0.6514 0.8800; 0.0681 0.9057 0.1705; 0.1813 0.9048 0.4213; 0.0634 0.9138 0.6788; 0.1837 0.9155 0.9437; 0.3830 0.1164 0.1289; 0.3689 0.1004 0.3770; 0.3794 0.1006 0.6274; 0.3584 0.1117 0.8781; 0.3118 0.3596 0.1900; 0.4353 0.3339 0.4366; 0.3134 0.3400 0.6811; 0.4334 0.3408 0.9351; 0.4000 0.6186 0.1095; 0.3561 0.5935 0.3542; 0.3779 0.6016 0.6155; 0.3694 0.6025 0.8675; 0.3214 0.8443 0.1782; 0.4337 0.8294 0.4322; 0.3095 0.8364 0.6791; 0.4288 0.8458 0.9201; 0.6345 0.1483 0.1232; 0.6180 0.1457 0.3712; 0.6284 0.1494 0.6221; 0.6075 0.1461 0.8741; 0.5690 0.4136 0.1771; 0.6837 0.4092 0.4261; 0.5635 0.4156 0.6808; 0.6885 0.4122 0.9240; 0.6441 0.6461 0.1228; 0.6172 0.6442 0.3720; 0.6303 0.6465 0.6210; 0.6199 0.6540 0.8720; 0.5664 0.9105 0.1751; 0.6846 0.9120 0.4272; 0.5619 0.9108 0.6755; 0.6826 0.9167 0.9317; 0.8953 0.0937 0.1039; 0.8708 0.0989 0.3663; 0.8791 0.1020 0.6180; 0.8511 0.1209 0.8593; 0.8198 0.3322 0.1798; 0.9349 0.3339 0.4280; 0.8166 0.3427 0.6735; 0.9354 0.3453 0.9322; 0.8913 0.6052 0.1279; 0.8670 0.6019 0.3770; 0.8807 0.6067 0.6270; 0.8709 0.6142 0.8787; 0.8190 0.8365 0.1873; 0.9371 0.8351 0.4339; 0.8134 0.8386 0.6832; 0.9385 0.8637 0.9352"}}, "run_times": ["one phase's search with PET-MAD, and its r²SCAN+rVV10 relaxations in our DFT code, 5 runs (96 atoms): 198 to 346 s each on 4 vCPUs (AMD EPYC).", "one phase's search with PET-MAD, and its r²SCAN+rVV10 relaxations in our DFT code, 5 runs (96 atoms): 180 to 361 s each on 8 vCPUs (AMD EPYC).", "tighter r²SCAN+rVV10 relaxations of the phases in our DFT code, 6 runs (96 atoms): 55 to 190 s each on 8 vCPUs (AMD EPYC, Intel Xeon).", "one phase's r²SCAN+rVV10 relaxations in our DFT code as a clamped film, with starts and steps from PET-MAD, 5 runs (96 atoms): 128 to 393 s each on 8 vCPUs (AMD EPYC).", "r²SCAN+rVV10 single points in our DFT code, with a search for lower electronic states and Bader charges (96 atoms): 1,122 s on 8 vCPUs (Intel Xeon).", "the phases, bands and saddle relaxed again in r²SCAN, in our DFT code, with steps from PET-MAD (96 atoms): 1,473 s on 8 vCPUs (Intel Xeon).", "tighter r²SCAN relaxations of the phases in our DFT code (96 atoms): 206 s on 8 vCPUs (Intel Xeon).", "r²SCAN single points in our DFT code, with a search for lower electronic states (96 atoms): 2,054 s on 8 vCPUs (Intel Xeon).", "the phases, bands and saddle relaxed again in PBEsol, in our DFT code, with steps from PET-MAD (96 atoms): 1,705 s on 8 vCPUs (Intel Xeon).", "tighter PBEsol relaxations of the phases in our DFT code (96 atoms): 348 s on 8 vCPUs (Intel Xeon).", "PBEsol single points in our DFT code, with a search for lower electronic states (96 atoms): 166 s on 8 vCPUs (Intel Xeon).", "the phases, bands and saddle relaxed again in LDA, in our DFT code, with steps from PET-MAD (96 atoms): 2,029 s on 8 vCPUs (Intel Xeon).", "tighter LDA relaxations of the phases in our DFT code (96 atoms): 201 s on 8 vCPUs (Intel Xeon).", "LDA single points in our DFT code, with a search for lower electronic states (96 atoms): 371 s on 8 vCPUs (Intel Xeon).", "HSE06 single points in our DFT code, with a search for lower electronic states (96 atoms): 1,809 s on 16 vCPUs (AMD EPYC)."]}